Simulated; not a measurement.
{"formula": "La2PdAu3Ge4", "space_group": "P4mm", "property": "surface energy and work function", "of": {"face": "(0 0 1)", "terminations": ["half a plane of La, with Au at 1.22 Å beneath it as cut", "half a plane of La, with Ge at 1.27 Å beneath it as cut"]}, "method": {"name": "r²SCAN on a slab", "program": "dft", "known_error": "In our r²SCAN tests, work functions were 0.2 eV too low on average and up to 0.7 (37 faces of 16 crystals), and five elements' mean surface energies within 21% of measurement; compounds' are untested."}, "notes": ["The surface stress is rough: in our test on one face of a metal, it went from 0.8 to 1.9 N/m with the mesh and the thickness.", "The cut leaves half of one plane on each side, and a face that ends in a whole plane can have very different values.", "The cut breaks 20.1 La–Au (3.38 to 3.47 Å), 20.1 La–Ge (3.40 to 3.43 Å) and 5.0 Au–Ge (2.50 Å) bonds per nm², for the two new faces together.", "The slab's two sides differ, so its energy and stress are their means, and any pair of numbers is in the order of the terminations.", "The slab is bare and stoichiometric. A learned potential (PET-OMat) chose its cut and starting positions, from which r²SCAN relaxed it, with its middle held. A reconstruction may have been missed, and no other thickness was tried.", "The values leave out spin–orbit coupling."], "values": {"mean_surface_energy_J_per_m2": 1.39, "work_function_eV": [2.33, 2.49], "mean_tensile_surface_stress_averaged_over_directions_N_per_m": 0.4, "outer_atoms_move_out_from_slab_middle_A": [{"La": -0.41}, {"La": -0.52}]}, "structure": {"cell": {"a": 4.459, "c": 10.365}, "sites": [["La", "1a", 0, 0, 0], ["La", "1b", 0.5, 0.5, 0.4947], ["Pd", "1a", 0, 0, 0.3634], ["Au", "1b", 0.5, 0.5, 0.1179], ["Au", "2c", 0.5, 0, 0.743], ["Ge", "1a", 0, 0, 0.6016], ["Ge", "1b", 0.5, 0.5, 0.8771], ["Ge", "2c", 0.5, 0, 0.2515]], "relaxed_in": "r²SCAN", "starting_structure": "a calculated one, made by putting other elements into a structure from the Materials Project or the Crystallography Open Database and relaxing it with the learned potential PET-OMat", "slab": {"atoms": 40, "thickness_A": 20.7, "surface_cell": {"a": 6.31, "b": 6.31, "gamma": 90.0}}}, "ground_state": {"method": "r²SCAN", "program": "dft", "energy_above_hull_meV_per_atom": 0, "magnetic_order": "none"}, "notes_on_the_results": {"notes": ["Another cut of this face gives 1.29 J/m², as the mean of its two sides."]}, "run_times": {"this_property": ["The learned potential PET-OMat, first guess at the structure, which DFT may not use (10 atoms): 8 s on 4 vCPUs (AMD EPYC).", "The learned potential PET-OMat, screening and relaxations of candidate slabs, 3 runs (at most 112 atoms): from 33 s (1 face) to 4.7 min (13 faces) on 16 vCPUs (AMD EPYC), summing to 6.0 min.", "r²SCAN relaxation in a fixed cell, 5 runs (cell with vacuum): from 40 s (20 atoms, 81 k-points, 5 steps) to 8.1 min (80 atoms, 9 k-points, 6 steps) on 16 vCPUs (Intel Xeon), summing to 14 min.", "r²SCAN single point, 10 runs: from 25 s (10 atoms, 1,183 k-points) to 3.7 min (80 atoms, 25 k-points, cell with vacuum) on 16 vCPUs (Intel Xeon), summing to 15 min.", "Together these used 9.3 vCPU-hours.", "These runs were for 5 cuts of its faces together."]}}